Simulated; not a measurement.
{"formula": "CrRu3Ir12", "space_group": "P4/mmm", "property": "electric field gradients and quadrupole couplings", "method": {"name": "r²SCAN", "program": "dft", "known_error": "In our tests on 74 crystals, none a known magnet or with a U, 83 quadrupole couplings lay typically 10% from the measured ones, but small ones can be far off, and in four salts with nearly degenerate d orbitals Fe's Mössbauer splittings were mostly 1.6 to 3 times too large."}, "notes": ["Spin–orbit coupling is left out, which can move the gradients at and beside Ir. In our tests it moved some heavy elements' by next to nothing, and Bi's in Bi₂Se₃ by over half.", "The gradients are those of the magnetic state, whose order, uneven filling of the orbitals or slight distortion can give a site a gradient or an asymmetry that the structure's symmetry forbids. An NQR line leaves out the hyperfine field of that order, which would split it.", "The remaining notes are on the crystal's structure and ground state.", "r²SCAN puts the magnetic metals Cr, Fe and Co too low in energy beside many of their compounds, so one that has been made can seem unstable, most of all where that element is among its competing phases.", "r²SCAN can give a metal moments that are too large, or that the real one lacks, and can choose the wrong order."], "caution": "Some of these results are doubtful; see the notes after them.", "values": {"sites": null}, "structure": {"cell": {"a": 3.822, "c": 15.306}, "sites": [["Cr", "1a", 0, 0, 0], ["Ru", "1b", 0, 0, 0.5], ["Ru", "2g", 0, 0, 0.2495], ["Ir", "1c", 0.5, 0.5, 0], ["Ir", "1d", 0.5, 0.5, 0.5], ["Ir", "2h", 0.5, 0.5, 0.2498], ["Ir", "4i", 0, 0.5, 0.1248], ["Ir", "4i", 0, 0.5, 0.3747]], "relaxed_in": "r²SCAN", "starting_structure": "a calculated one from the Alexandria database"}, "ground_state": {"method": "r²SCAN", "program": "dft", "energy_above_hull_meV_per_atom": 8, "magnetic_order": "ferromagnetic"}, "notes_on_the_results": {"notes": ["The gradients are for atoms at rest. Vzz is the tensor's principal value of largest size, in 10²¹ V/m², and η its asymmetry. C_Q is the size of eQVzz/h, for ¹⁹¹Ir, which has spin 3/2 and Q = +816 mb (Stone, IAEA, INDC(NDS)-0833, 2021). A site's number counts its element's sites in the structure's order. None is given as a value, since a gradient at Ir didn't settle.", "At Ir1, Vzz = −7.12 along c and η = 0, so ¹⁹¹Ir has C_Q = 141 MHz and its NQR line at 70.3 MHz.", "The gradient at Ir2 didn't settle, since its Vzz of about −0.17 changes by 0.06 on a coarser mesh of k-points.", "The gradient at Ir3 didn't settle, since its Vzz of about +0.55 changes by 0.16 on a coarser mesh of k-points.", "At Ir4, Vzz = −2.97 at right angles to c and η = 0.21, so ¹⁹¹Ir has C_Q = 58.5 MHz and its NQR line at 29.5 MHz.", "The gradient at Ir5 didn't settle, since its Vzz of about −0.13 changes by 0.09 on a coarser mesh of k-points.", "By Löwdin's projections, Ir1's d orbitals hold 7.87 electrons, and dxy + dx²−y² − (dxz + dyz)/2 − dz² is +0.06, with z along the axis of Vzz; Ir4's d orbitals hold 7.86 electrons, and dxy + dx²−y² − (dxz + dyz)/2 − dz² is +0.04, with z along the axis of Vzz. These counts move charge from anions to cations, so they compare only between sites with like neighbours, and to about 0.03 electron. A positive imbalance makes Vzz more positive, but uneven p orbitals, which aren't counted, often outweigh it.", "Vzz at other sites: Cr −0.29, Ru1 −0.04, Ru2 +0.02. Vzz at Ru2 is unsure, since it changes much with the k-points.", "At another element's site that isn't called unsure, a coarser mesh of k-points may change the gradient by up to a quarter, or by 0.04 × 10²¹ V/m² where it is small."]}, "run_times": {"this_property": ["r²SCAN single point with electric field gradients, 2 runs (16 atoms, spin-polarised, 800 eV cutoff): 2.7 min (864 k-points) and 3.4 min (392 k-points) on 16 vCPUs (AMD EPYC).", "r²SCAN single point (16 atoms, 1,152 k-points, spin-polarised): 1.7 min on 16 vCPUs (AMD EPYC).", "Together these used 2.1 vCPU-hours."]}}